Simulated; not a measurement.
{"formula": "KEuCu2Te4", "space_group": "P4mm", "property": "plasma frequency and Fermi velocity", "method": {"name": "r²SCAN+rVV10", "program": "The DFT code and BoltzTraP2 26.3.1", "known_error": "In our tests on 28 metals, its plasma frequencies missed the measured ones by 13% in the median and were mostly too high, most of all in the magnets Fe and FeSn, at 1.7 and 2.6 times the measured."}, "notes": ["BoltzTraP2 interpolated the bands from 594 irreducible k-points. The sums over the Fermi surface are at 300 K, without spin–orbit coupling. The plasma frequency is Drude's, unscreened. All electrons are taken to have one mean free path λ, which isn't calculated. Correlations that make electrons heavier are left out.", "These are the figures of the magnetic order that is given, and can change much with that order.", "The remaining notes are on the crystal's structure and ground state.", "r²SCAN puts Eu's filled 4f levels too high, which narrows the gap of a compound of divalent Eu or closes it, and its volume can be 5% too small."], "caution": "Some of these results are doubtful; see the notes after them.", "values": {"plasma_frequency_eV": 4.12, "rms_fermi_velocity_1e5_m_per_s": 5.75, "resistivity_times_mean_free_path_1e-16_ohm_m2": 28.2, "lowest_plasma_frequency_eV": 0.19, "highest_plasma_frequency_eV": 5.05, "resistivity_times_mean_free_path_along_best_axis_1e-16_ohm_m2": 18.9, "resistivity_times_mean_free_path_along_worst_axis_1e-16_ohm_m2": null, "spin_polarisation_of_current_percent": -41}, "structure": {"cell": {"a": 4.396, "c": 11.1}, "sites": [["K", "1a", 0, 0, 0], ["Eu", "1b", 0.5, 0.5, 0.4905], ["Cu", "2c", 0.5, 0, 0.7301], ["Te", "1a", 0, 0, 0.5857], ["Te", "1b", 0.5, 0.5, 0.859], ["Te", "2c", 0.5, 0, 0.261]], "relaxed_in": "r²SCAN+rVV10", "starting_structure": "a calculated one from the Materials Project"}, "ground_state": {"method": "r²SCAN+rVV10", "program": "dft", "energy_above_hull_meV_per_atom": 23, "magnetic_order": "ferromagnetic", "kind_of_order_is_decided_in_this_method": false}, "notes_on_the_results": {"notes": ["The plasma frequency is 5.05 eV in the ab plane and 0.19 along c, with a root mean square of 4.12.", "The resistivity times λ is 18.9 × 10⁻¹⁶ Ω m² in the ab plane and 1800 along c, with a harmonic mean of 28.2. A product of over 999 isn't given as a value, since it is only rough, and the k-mesh's noise can make it far too low.", "The mean plasma frequency is 2.24 eV for the majority spin and 3.46 eV for the minority spin, which add in squares. In these sums the two spins have 0.48 and 0.04 states per eV and atom, with root-mean-square velocities of 3.26 and 16.8 × 10⁵ m/s. With one relaxation time, the current's spin polarisation is 41%, in favour of the minority spin.", "A plasma frequency under 0.2 eV may be mostly the k-mesh's noise.", "The remaining notes are on the crystal's structure and ground state.", "The magnetic order is undecided, since the lowest states are too close to rank with confidence.", "r²SCAN+rVV10 can choose the wrong magnetic order in a metal."]}, "run_times": {"this_property": ["r²SCAN+rVV10 single point with band energies, 7 runs (8 atoms, 512 k-points, spin-polarised): from 31 s (bands at 50 k-points) to 72 s (bands at 594 k-points) on 16 vCPUs (AMD EPYC), summing to 6.8 min.", "BoltzTraP2, band interpolation and Boltzmann transport, 4 runs (8 atoms, 14 bands): from 26 s (594 irreducible k-points) to 32 s (105 irreducible k-points) on 4 vCPUs (Intel Xeon), summing to 1.9 min.", "Together these used 1.9 vCPU-hours."]}}